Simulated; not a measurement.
{"formula": "Ca2HfWO6", "space_group": "P2_1/c", "property": "magnetic ordering temperature, exchange couplings and magnons", "method": {"name": "r²SCAN+U (U = 3 eV on W) fit to collinear orders' energies, with a classical Monte Carlo", "program": "The DFT code and UppASD 6.0.2", "known_error": "On oxides and fluorides with a U it was mostly too low, and came within a quarter of the measured ordering temperature for 7 of 9 in our first test but only 1 of 11 in a second, where it gave 0.1 to 2 times the measured one, and it was far too high for a ferromagnetic iodide."}, "notes": ["These values belong to the calculated collinear order, which may well not be the real one, and another order would have others.", "The couplings are from the energies of collinear orders, with the relaxed crystal held. 17 runs were made, in cells of up to 40 atoms. The k-meshes have 16 to 36 points.", "The model leaves out anisotropy, which can hold a collinear order against a small gain.", "The Curie–Weiss temperature is much rougher than an ordering temperature, and can have the wrong sign where couplings compete.", "A coupling's neighbours are the number of such pairs that an atom of its first site has, on average.", "With the same couplings, quantum spins S would have mean-field and Curie–Weiss temperatures (S + 1)/S times as large as these classical ones.", "With a U the couplings and magnons may still be too strong. Classical spins order too low, which can hide that in the temperature.", "The values leave out spin–orbit coupling.", "The remaining notes are on the crystal's structure and ground state.", "The gap in r²SCAN+U may be too narrow, but a U on Mo or W can also open a gap in a crystal that is really a metal.", "The magnetic orders were compared without spin–orbit coupling, which is strong on W, and can change which is lowest.", "r²SCAN+U can choose the wrong magnetic order, or give one to a crystal that really has none."], "caution": "Some of these results are doubtful; see the notes after them.", "structure": {"cell": {"a": 5.537, "b": 5.702, "c": 9.626, "beta": 125.27}, "sites": [["Ca", "4e", 0.2655, 0.052, 0.7494], ["Hf", "2a", 0, 0, 0], ["W", "2d", 0.5, 0, 0.5], ["O", "4e", 0.1525, 0.034, 0.2538], ["O", "4e", 0.2538, 0.7062, 0.056], ["O", "4e", 0.3555, 0.2084, 0.0524]], "relaxed_in": "r²SCAN+U (U = 3 eV on W)", "starting_structure": "a guess, made by putting other elements into a known structure and scaling its cell"}, "values": {"neel_temperature_K": null, "mean_field_temperature_K": null, "curie_weiss_temperature_K": -29, "model_keeps_the_order": false, "magnon_bandwidth_meV": null, "mean_spins_with_what_they_induce_μB": {"W": 2.0}, "chief_couplings": [{"pair": "W–W", "distance_Å": 5.54, "neighbours": 2, "spins": "parallel", "J_meV": -0.56}, {"pair": "W–W", "distance_Å": 5.59, "neighbours": 4, "spins": "half opposed", "J_meV": 0.21}, {"pair": "W–W", "distance_Å": 5.59, "neighbours": 4, "spins": "half opposed", "J_meV": 0.05}, {"pair": "W–W", "distance_Å": 5.7, "neighbours": 2, "spins": "opposed", "J_meV": -2.33}, {"pair": "W–W", "distance_Å": 7.86, "neighbours": 2, "spins": "parallel", "J_meV": -0.44}, {"pair": "W–W", "distance_Å": 7.95, "neighbours": 2, "spins": "opposed", "J_meV": -0.97}]}, "ground_state": {"method": "r²SCAN+U", "program": "dft", "energy_above_hull_meV_per_atom": 60, "magnetic_order": "antiferromagnetic"}, "notes_on_the_results": {"notes": ["They are fitted to E = −Σ J e·e over pairs of unit vectors, so a positive J favours parallel spins. There are 6 couplings, out to 7.9 Å, which take in those of longer bonds. The fit has no separate term for one bond within that reach, at 7.95 Å, so its coupling is either missing or taken in by others. The fit misses the energies by 0.04 meV per spin, where those energies span 8.0 meV per spin. One of the orders lies 0.87 meV per spin below the calculated order.", "All of one atom's couplings add up to: W +4.61 meV. In such a sum each counts as positive where it favours this order. In the model, parallel spins lie 6.1 meV per spin above this order, with the structure held.", "Cooled in UppASD, the model ends in a spiral or canted state, 0.88 meV per spin below this order. That gain is 27.6% of the cooled state's energy. In that state the W–W pairs at 5.59 Å that are opposed in this order have a mean cosine of 0.00, and the W–W pairs at 7.86 Å that are parallel in this order have a mean cosine of −1.00.", "In a classical Monte Carlo (UppASD) the cooled state orders at 14 K, against 25 K in mean field. Since that state isn't the collinear order that was calculated, neither of its temperatures is given as a value.", "The remaining notes are on the crystal's structure and ground state.", "The lowest calculated mixture of competing phases rests on the fitted energy of W, with which that metal's compounds are usually off by 0.1 eV for each of its atoms, and seldom by over 0.3. Alloys and other metal-rich compounds of W are left out in r²SCAN+U, and one of them might lower the mixture."]}, "run_times": {"this_property": ["r²SCAN+U single point, 16 runs (spin-polarised): from 12 s (20 atoms, 36 k-points) to 31 s (40 atoms, 18 k-points) on 16 vCPUs (AMD EPYC), summing to 6.0 min.", "r²SCAN+U single point (20 atoms, 36 k-points, spin-polarised): 24 s on 4 vCPUs (AMD EPYC).", "UppASD, classical Heisenberg Monte Carlo temperature scan with the model's ground state (4 spins and 32 couplings per cell, supercells of some thousands of spins): 30 s on 16 vCPUs (AMD EPYC).", "Together these used 1.8 vCPU-hours."]}}